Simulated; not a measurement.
{"formula": "Ba2Sr5Zn", "space_group": "Pbam", "property": "electric field gradients and quadrupole couplings", "method": {"name": "r²SCAN", "program": "dft", "known_error": "These runs use the DFT code's usual PAW data, as the ground state did."}, "notes": ["The gradients are for atoms at rest. Vzz is the tensor's principal value of largest size. A coupling is the size of eQVzz/h, for the isotope's tabulated quadrupole moment Q (Stone, IAEA, INDC(NDS)-0833, 2021). A site's number counts its element's sites in the structure's order.", "The gradients are those of the magnetic state, whose order, uneven filling of the orbitals or slight distortion can give a site a gradient or an asymmetry that the structure's symmetry forbids. Where it makes a site's atoms differ, the largest is given. An NQR line leaves out the hyperfine field of that order, which would split it.", "The remaining notes are on the crystal's structure and ground state.", "r²SCAN can give a metal moments that are too large, or that the real one lacks, and can choose the wrong order."], "caution": "Some of these results are doubtful; see the notes after them.", "values": {"sites": {"Ba": {"Vzz_1e21_V_per_m2": -3.44, "asymmetry": 0.35, "isotope": "137Ba", "quadrupole_coupling_size_MHz": 19.6, "highest_NQR_line_MHz": 10.0}, "Sr1": {"Vzz_1e21_V_per_m2": 2.39, "asymmetry": 0.44, "isotope": "87Sr", "quadrupole_coupling_size_MHz": 17.6, "highest_NQR_line_MHz": 2.9}, "Sr2": {"Vzz_1e21_V_per_m2": 1.64, "asymmetry": 0.64, "isotope": "87Sr", "quadrupole_coupling_size_MHz": 12.1, "highest_NQR_line_MHz": 1.95}, "Sr3": {"Vzz_1e21_V_per_m2": 0.86, "asymmetry": 0.99, "isotope": "87Sr", "quadrupole_coupling_size_MHz": 6.36, "highest_NQR_line_MHz": 0.97}, "Zn": {"Vzz_1e21_V_per_m2": 1.33, "asymmetry": 0.63, "Vzz_axis": "at 83° to its shortest bond (to Sr)", "isotope": "67Zn", "quadrupole_coupling_size_MHz": 3.91, "highest_NQR_line_MHz": 1.1}}}, "structure": {"cell": {"a": 10.414, "b": 18.832, "c": 4.213}, "sites": [["Ba", "4g", 0.1907, 0.3932, 0], ["Sr", "2b", 0, 0, 0.5], ["Sr", "4g", 0.1843, 0.606, 0], ["Sr", "4h", 0.0043, 0.2194, 0.5], ["Zn", "2d", 0, 0.5, 0.5]], "relaxed_in": "r²SCAN", "starting_structure": "a calculated one from the Alexandria database"}, "ground_state": {"method": "r²SCAN", "program": "dft", "energy_above_hull_meV_per_atom": null, "magnetic_order": "ferromagnetic"}, "notes_on_the_results": {"notes": ["At Ba, Sr1, Sr2 and Sr3, a coarser mesh of k-points may change the gradient by up to a quarter, or by 0.04 × 10²¹ V/m² where it is small.", "Where the asymmetry is near 1, Vzz's sign and axis say little.", "The remaining notes are on the crystal's structure and ground state.", "We don't give the energy above the hull, which is in doubt."]}, "run_times": {"this_property": ["r²SCAN single point with electric field gradients (16 atoms, 240 k-points, spin-polarised): 4.7 min on 16 vCPUs (Intel Xeon).", "r²SCAN single point with electric field gradients on a coarser k-mesh as a check (16 atoms, 108 k-points, spin-polarised): 9.4 min on 4 vCPUs (Intel Xeon).", "Together these used 1.9 vCPU-hours."]}}